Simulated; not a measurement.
{"formula": "BaBeF4", "space_group": "Pnma", "property": "refractive index and optical absorption", "method": {"name": "r²SCAN by independent particles, moved to HSE06's gap, without excitons, local fields, phonons or spin–orbit coupling", "program": "dft", "known_error": "In our tests on 54 crystals with direct gaps over 1.2 eV, it missed the refractive index measured below the gap by 3% on average, while Abbe numbers were about a quarter too high, and absorption near the edge was often only half the measured."}, "notes": ["The onsets rest on HSE06's gap, which is too narrow in such halides, and leave out excitons, which lower a real edge and so take back part of that error. In our tests on five, that gap lay from 1.5 eV under the measured edge of absorption to 0.3 above it.", "The remaining notes are on the crystal's structure and ground state.", "The gap of a halide in r²SCAN is typically 25 to 35% too narrow, by our tests."], "values": {"refractive_index_at_long_wavelengths": 1.47, "electronic_permittivity": 2.17, "refractive_index_at_589_nm": 1.48, "refractive_index_at_589_nm_by_polarisation": {"along a": 1.48, "along b": 1.47, "along c": 1.48}, "birefringence_at_long_wavelengths": 0.01, "birefringence_at_589_nm": 0.01, "abbe_number": 110, "onset_of_direct_absorption_at_1_per_μm_eV": 10.2, "onset_above_band_gap_eV": 0.15, "onset_of_direct_absorption_at_10_per_μm_eV": 10.75, "direct_absorption_at_589_nm_per_μm": 0, "efficiency_of_an_ideal_solar_cell_0.5_μm_thick_by_direct_absorption_percent": 0.0}, "measured": ["Measured on BeBaF4 (phase not stated): refractive index 1.461 (at 589 nm, greatest principal value).", "Measured on BeBaF4 (phase not stated): refractive index 1.456 (at 589 nm, middle principal value).", "Measured on BeBaF4 (phase not stated): refractive index 1.447 (at 589 nm, least principal value)."], "structure": {"cell": {"a": 8.872, "b": 5.264, "c": 7.042}, "sites": [["Ba", "4c", 0.1873, 0.25, 0.1547], ["Be", "4c", 0.0543, 0.25, 0.6934], ["F", "4c", 0.1748, 0.25, 0.5366], ["F", "4c", 0.3896, 0.25, 0.8727], ["F", "8d", 0.08, 0.0123, 0.821]], "relaxed_in": "r²SCAN", "starting_structure": "a guess, made by putting other elements into another crystal's structure, and relaxing or resizing it with learned potentials"}, "ground_state": {"method": "r²SCAN", "program": "dft", "energy_above_hull_meV_per_atom": 0, "magnetic_order": "none"}, "notes_on_the_results": {"notes": ["Every transition is moved up by 1.34 eV, which makes the least direct gap 10.07 eV, as in HSE06. The band gap in HSE06 is 10.05 eV, and without phonons nothing is absorbed between the two.", "The transition across r²SCAN's least direct gap, at Γ, is allowed: its Kane energy 2|p|²/m is 1.56 eV, as a mean over polarisations (0.00 along a, 4.7 along b and 0.00 along c). That is summed over the 4 transitions within about 0.03 eV of the lowest.", "Some polarisation reaches 1 per μm at 10.09 eV, and at 10.38 eV all of them do, a spread of 0.29 eV. By axis, it is first reached at 10.38 eV along a, 10.09 eV along b and 10.30 eV along c.", "Up to 17 eV, the mean ε₂, smoothed by 0.1 eV, has peaks of 2.7 at 12.3 eV and 1.7 at 15.5 eV.", "The remaining notes are on the crystal's structure and ground state.", "The crystal's relaxation began in space group P2_1/c with 24 atoms in the primitive cell, and ended within 0.03 Å of the higher symmetry of space group Pnma."]}, "run_times": {"this_property": ["HSE06 single point with band energies (24 atoms, 24 k-points, bands at 4 k-points): 17 s on 16 vCPUs (AMD EPYC).", "r²SCAN single point with independent-particle optics (24 atoms, 48 k-points, 24-point k-mesh for the optics, 191 bands, k·p interpolation between the k-points): 3.9 min on 4 vCPUs (Intel Xeon).", "r²SCAN single point with independent-particle optics (24 atoms, 48 k-points, 1 k-point for the optics, 82 empty bands): 55 s on 4 vCPUs (Intel Xeon).", "Together these used 24 vCPU-minutes."]}}